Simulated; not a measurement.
{"formula": "CaRu2Zn3", "space_group": "P6/mmm", "property": "electric field gradients and quadrupole couplings", "method": {"name": "r²SCAN", "program": "dft", "known_error": "In our tests on 74 crystals, 83 quadrupole couplings of various elements lay typically 10% from the measured ones, and within 25% four times in five, though small ones can be far off."}, "notes": ["The gradients are for atoms at rest. Vzz is the tensor's principal value of largest size. A coupling is the size of eQVzz/h, for the isotope's tabulated quadrupole moment Q (Stone, IAEA, INDC(NDS)-0833, 2021)."], "caution": "Some of these results are doubtful; see the notes after them.", "values": {"sites": {"Ca": {"Vzz_1e21_V_per_m2": 5.99, "asymmetry": 0.0, "isotope": "43Ca", "quadrupole_coupling_size_MHz": 5.91, "highest_NQR_line_MHz": 1.27}, "Ru": {"Vzz_1e21_V_per_m2": -8.68, "asymmetry": 0.0, "isotope": "101Ru", "quadrupole_coupling_size_MHz": 96.5, "highest_NQR_line_MHz": 28.9}, "Zn": {"Vzz_1e21_V_per_m2": 7.77, "asymmetry": 0.32, "Vzz_axis": "at right angles to c", "isotope": "67Zn", "quadrupole_coupling_size_MHz": 22.9, "highest_NQR_line_MHz": 6.75}}}, "structure": {"cell": {"a": 5.246, "c": 4.165}, "sites": [["Ca", "1a", 0, 0, 0], ["Ru", "2c", "1/3", "2/3", 0], ["Zn", "3g", 0.5, 0, 0.5]], "relaxed_in": "r²SCAN", "starting_structure": "a calculated one from the Alexandria database"}, "ground_state": {"method": "r²SCAN", "program": "dft", "energy_above_hull_meV_per_atom": 69, "magnetic_order": "none"}, "notes_on_the_results": {"notes": ["At Ca and Ru, a coarser mesh of k-points may change the gradient by up to a quarter, or by 0.04 × 10²¹ V/m² where it is small."]}, "run_times": {"this_property": ["r²SCAN single point with electric field gradients (6 atoms, 5,120 k-points): 8 s on 16 vCPUs (AMD EPYC).", "r²SCAN single point with electric field gradients (6 atoms, 2,160 k-points): 16 s on 4 vCPUs (AMD EPYC).", "Together these used 3.2 vCPU-minutes."]}}